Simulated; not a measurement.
{"formula": "ScHf3Zr4N8", "space_group": "R-3m", "property": "optical response and colour of a metal", "method": {"name": "r²SCAN", "program": "dft", "known_error": "In our tests on 21 metals, its reflectance near 633 nm missed the measured one by 4 percentage points in the median, but by 19 to 28 in copper, TiN and AuAl₂, and in an earlier test by 38 in VN."}, "notes": ["The spectrum is that of independent particles, without local fields or spin–orbit coupling. The free electrons' damping isn't calculated, but taken as 0.1 eV. The transitions between bands are smeared by 0.1 eV, and their lifetimes, which would smooth peaks and dips, are left out.", "A reflectance is a flat surface's at normal incidence, and the colour is that of its mirror reflection in daylight. They and ε are means over polarisations. The film is free-standing and has that mean ε, and the sunlight is AM1.5G. The sphere is far smaller than the wavelength, and a value for a range is a mean over photon energy.", "The lowest plasmon is taken as the first energy at which ε₁ rises through zero with an ε₂ under 2, or under 5 if that zero is sharp. The strongest peak of energy loss can lie far higher."], "values": {"unscreened_plasma_energy_of_free_electrons_eV": 6.99, "least_unscreened_plasma_energy_over_polarisations_eV": 6.28, "polarisation_of_plasmon_and_onset": "across c", "lowest_plasmon_eV": 3.1, "interband_onset_eV": null, "width_of_clear_window_above_plasmon_eV": 0.08, "reflectance_percent": {"450 nm": 76, "550 nm": 90, "633 nm": 93, "650 nm": 93}, "permittivity_at_633_nm": {"ε1": -13, "ε2": 2.0}, "interband_ε2": {"0.5 eV": 32, "0.75 eV": 52, "1 eV": 14, "1.25 eV": 6.0, "1.5 eV": 3.2, "2 eV": 1.3, "3 eV": 0.77, "5 eV": 3.7}, "plasmonic_quality_−ε1/ε2_at_633_nm": 6.6, "colour_CIELAB": {"L*": 96, "a*": -3, "b*": 12, "C*": 12}, "sunlight_absorbed_by_an_opaque_piece_percent": 14, "daylight_through_a_10_nm_film_percent": 68, "width_of_hyperbolic_range_eV": 0.0, "absorption_of_a_small_sphere_in_water_um2_per_um3": {"400 to 700 nm": 65, "700 to 1350 nm": 0.98}, "mean_interband_ε2_from_800_to_2500_nm": 22}, "structure": {"cell": {"a": 6.426, "c": 15.826}, "sites": [["Sc", "3a", 0, 0, 0], ["Hf", "9e", 0.5, 0, 0], ["Zr", "3b", 0, 0, 0.5], ["Zr", "9d", 0.5, 0, 0.5], ["N", "6c", 0, 0, 0.2536], ["N", "18h", 0.166, 0.834, 0.5865]], "relaxed_in": "r²SCAN", "starting_structure": "a calculated one from the Alexandria database"}, "ground_state": {"method": "r²SCAN", "program": "dft", "energy_above_hull_meV_per_atom": 31, "magnetic_order": "none"}, "notes_on_the_results": {"notes": ["The free electrons' plasma energy is 6.99 eV (7.3 across c and 6.3 along c). The plasmon is given for light polarised across c, where the crystal conducts best. With the transitions between bands, the lowest plasmon lies at 3.10 eV, where that polarisation's ε₁ rises through zero and ε₂, with the free electrons' part, is 1.0. By axis, the lowest plasmons are: 3.10 eV across c and 3.15 eV along c.", "For light polarised across c, the ε₂ of the transitions between bands is already over 1 at 0.3 eV, the lowest energy that is looked at, so no onset is given. But it falls under 1 higher up. Counting only energies below 5 eV, it stays there longest from 1.75 eV, and that stretch ends at 3.18 eV. It stays under 1 from the plasmon up to 3.18 eV, which is a clear window of 0.08 eV, less than the transitions are smeared by.", "At 633 nm, depending on the polarisation, it reflects 94% across c and 90% along c, a contrast of 5 points by the unrounded values.", "Between 0.5 and 5 eV, a small sphere of it in water absorbs with its most prominent peak at 2.66 eV, where its cross-section for each volume is 308 μm² per μm³ and ε is −3.5 + 0.79i for the polarisation that absorbs most. The sphere's plasmon needs ε₁ near −3.5 and a small ε₂."]}, "run_times": {"this_property": ["r²SCAN single point with independent-particle optics (16 atoms, 7×7×7 k-mesh, 192 bands, k·p interpolation between the k-points): 3.6 min on 4 vCPUs (AMD EPYC)."]}}